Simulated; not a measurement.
{"formula": "TaNb6W", "space_group": "P4/mmm", "property": "optical response and colour of a metal", "method": {"name": "r²SCAN", "program": "dft", "known_error": "In our tests on 21 metals, its reflectance near 633 nm missed the measured one by 4 percentage points in the median, but by 19 to 28 in copper, TiN and AuAl₂, and in an earlier test by 38 in VN."}, "notes": ["The spectrum is that of independent particles, without local fields or spin–orbit coupling. The free electrons' damping isn't calculated, but taken as 0.1 eV. The transitions between bands are smeared by 0.1 eV, and their lifetimes, which would smooth peaks and dips, are left out.", "A reflectance is a flat surface's at normal incidence, and the colour is that of its mirror reflection in daylight. They and ε are means over polarisations. The film is free-standing and has that mean ε, and the sunlight is AM1.5G. The sphere is far smaller than the wavelength, and a value for a range is a mean over photon energy.", "The lowest plasmon is taken as the first energy at which ε₁ rises through zero with an ε₂ under 2, or under 5 if that zero is sharp. The strongest peak of energy loss can lie far higher. Over 8 eV ε₁ often grazes zero, so the plasmon can be many eV wide, and another zero could have counted. Its energy hasn't been tested against measurement."], "structure": {"cell": {"a": 4.641, "c": 6.581}, "sites": [["Ta", "1a", 0, 0, 0], ["Nb", "1b", 0, 0, 0.5], ["Nb", "1c", 0.5, 0.5, 0], ["Nb", "4i", 0, 0.5, 0.2552], ["W", "1d", 0.5, 0.5, 0.5]], "relaxed_in": "r²SCAN", "starting_structure": "a calculated one from the Open Quantum Materials Database"}, "values": {"unscreened_plasma_energy_of_free_electrons_eV": 8.13, "polarisation_of_plasmon_and_onset": "none, as they are those of the mean ε", "lowest_plasmon_eV": 11.36, "interband_onset_eV": null, "reflectance_percent": {"450 nm": 55, "550 nm": 53, "633 nm": 54, "650 nm": 55}, "permittivity_at_633_nm": {"ε1": -1.2, "ε2": 20}, "interband_ε2": {"0.5 eV": 35, "0.75 eV": 11, "1 eV": 8.5, "1.25 eV": 10, "1.5 eV": 13, "2 eV": 19, "3 eV": 20, "5 eV": 24}, "plasmonic_quality_−ε1/ε2_at_633_nm": 0.06, "colour_CIELAB": {"L*": 78, "a*": 1, "b*": -1, "C*": 2}, "sunlight_absorbed_by_an_opaque_piece_percent": 32, "daylight_through_a_10_nm_film_percent": 22, "width_of_hyperbolic_range_eV": 0.0, "absorption_of_a_small_sphere_in_water_um2_per_um3": {"400 to 700 nm": 13, "700 to 1350 nm": 5.0}, "mean_interband_ε2_from_800_to_2500_nm": 13}, "ground_state": {"method": "r²SCAN", "program": "dft", "energy_above_hull_meV_per_atom": 19, "magnetic_order": "none"}, "notes_on_the_results": {"notes": ["The free electrons' plasma energy is 8.13 eV (8.1 across c and 8.2 along c). The mean ε₁ first rises through zero at 2.18 eV, but with an ε₂ of 20 that is too damped to count as a plasmon. The lowest zero that is sharp, or has little loss, is the plasmon at 11.36 eV.", "Up to 8 eV, the mean ε₂ of the transitions between bands has local peaks of 22 at 2.8 eV and 24 at 5.0 eV. It is already over 1 at 0.3 eV, the lowest energy that is looked at, so no onset is given. A clear window, in which it stays under 1 just above the plasmon, is looked for only where the plasmon lies under 5 eV.", "Between 0.5 and 5 eV, a small sphere of it in water absorbs with its most prominent peak at 3.85 eV, where its cross-section for each volume is 29 μm² per μm³ and ε is 0.20 + 13i. The sphere's plasmon needs ε₁ near −3.5 and a small ε₂.", "From 2.11 eV to 2.20 eV, ε₁ is negative for one polarisation and positive for another, and that is the widest of several such stretches. But to count as hyperbolic it has to be larger in size than ε₂ in both, and no such range is 0.05 eV wide. Within that stretch it comes nearest at 2.17 eV, where ε is −0.18 + 20i across c and 0.20 + 20i along c."]}, "run_times": {"this_property": ["r²SCAN single point with independent-particle optics (8 atoms, 400 k-points, 100-point k-mesh for the optics, 139 bands, k·p interpolation between the k-points): 73 s on 4 vCPUs (AMD EPYC)."]}}